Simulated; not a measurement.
{"formula": "PbTe", "space_group": "Fm-3m", "property": "shifts of the vibrations at Γ with pressure", "method": {"name": "harmonic modes at Γ, from force constants by displacements in r²SCAN+rVV10, in cells with 2% less and more volume, with the shape and atoms relaxed", "program": "The DFT code, with our own scripts for the modes and their slopes", "known_error": "In our tests on 14 insulators without moments, half of 62 measured slopes, all under 10 cm⁻¹ per GPa, were met within 0.4, and nine in ten within 1.1."}, "notes": ["A Grüneisen parameter is −d ln ν/d ln V, and a slope is that times the frequency over the bulk modulus, both at zero pressure and 0 K.", "Under 50 cm⁻¹ neither a Grüneisen parameter nor a slope counts as a value, since a small error in the forces can change them much.", "In our tests, two codes' Grüneisen parameters differed by up to 0.15 for lines above 170 cm⁻¹, and mostly by up to 0.4 for those from 90 to 150, and none under 90 was compared. For a line near 90 cm⁻¹ that pressure softens fast, they were −5.9 and −4.4.", "Polar modes are taken at their transverse frequencies.", "The vibrations are calculated without spin–orbit coupling, which can shift them with such heavy atoms.", "The remaining notes are on the crystal's structure and ground state.", "The ground state's two gaps alone don't show whether spin–orbit coupling has inverted the bands.", "Without spin–orbit coupling, the gap in r²SCAN+rVV10 of a compound of Pb, Bi or Po can be far wider than the real one, as it is in PbTe and Bi₂Te₃.", "With spin–orbit coupling a gap in r²SCAN+rVV10 is usually too narrow, unless the bands are inverted, so it needn't be nearer the real one than the gap without."], "structure": {"cell": {"a": 6.492}, "sites": [["Pb", "4a", 0, 0, 0], ["Te", "4b", 0.5, 0.5, 0.5]], "relaxed_in": "r²SCAN+rVV10", "starting_structure": "a measured one from the Crystallography Open Database"}, "values": {"highest_mode_slope_cm-1_per_GPa": null, "highest_mode_gruneisen_parameter": null, "least_gruneisen_parameter_of_modes_from_50_cm-1": null, "modes": [{"frequency_cm-1": 35, "symmetry": "T1u", "allowed_in": "infrared", "gruneisen_parameter": null, "slope_cm-1_per_GPa": null, "kinetic_energy_and_motion": "Te 62%, Pb 38%"}], "bulk_modulus_GPa": 45}, "measured": ["The measured highest zone-centre phonon that isn't an LO mode is 31.7 cm⁻¹, a transverse optical mode, at 300 K (quoted by Zhang et al., Physical Review B, 2009).", "A measured frequency includes anharmonicity, which a harmonic one leaves out, and a mode that the measurement doesn't see can lie higher.", "Measured: bulk modulus 41 GPa (cubic, 293 K, polycrystal average from single-crystal data).", "Measured: bulk modulus 38.9 GPa (NaCl-type, 298 K, X-ray diffraction).", "Measured: bulk modulus 40.1 GPa."], "ground_state": {"method": "r²SCAN+rVV10", "program": "dft", "energy_above_hull_meV_per_atom": 0, "magnetic_order": "none"}, "notes_on_the_results": {"notes": ["A separate calculation of its harmonic spectrum, by frozen waves, found no imaginary mode at its own wavevectors."]}, "run_times": {"this_property": ["r²SCAN+rVV10 relaxation in a fixed cell, 3 runs (2 atoms, 8×8×8 k-mesh, 1 step): 7 to 15 s each on 4 vCPUs, summing to 30 s.", "r²SCAN+rVV10 finite-difference Γ-point phonons with their ground state (2 atoms, 7×7×7 k-mesh): 30 s on 4 vCPUs (Intel Xeon).", "r²SCAN+rVV10 finite-difference Γ-point phonons with their ground state, 3 runs (2 atoms, 11×11×11 k-mesh): 20 to 58 s each on 16 vCPUs (Intel Xeon), summing to 99 s.", "Together these used 30 vCPU-minutes."]}}